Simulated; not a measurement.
{"formula": "Cs2RbInP2", "space_group": "Ibam", "property": "point defect", "of": {"defect": "P vacancy"}, "method": {"name": "r²SCAN+rVV10 supercell at one k-point, searched from several starting structures in PBEsol, corrected for its size, and set against HSE06's band edges", "program": "VASP 6.6.1, with our DFT code for the band edges and the permittivity, and pydefect 0.10.1 for the correction", "known_error": "Seven anion vacancies' levels were 0.6 eV from measured ones on average; formation energies were 0.5 eV off for Schottky and Frenkel pairs, nearly all in halides, and a like calculation of neutral oxygen vacancies was 0.8 eV off."}, "notes": ["Charges from +3 to −1 were calculated, in a supercell of 48 atoms whose images lie 10.4 Å apart. There, at one mean-value k-point, away from Γ, VASP relaxed 13 defect structures with PBEsol, and then, with r²SCAN+rVV10, the best at each charge that the defect held. A relaxation stops, often at its first step in the second functional, once it is predicted to gain under 4 meV more in the first or 8 meV in the second, and that gain is counted. One that runs out of steps may have up to 50 meV left. The size correction (after Kumagai and Oba) uses a static permittivity of 9.5 to 14.1 by axis.", "The remaining notes are on the crystal's structure and ground state.", "The gap in r²SCAN+rVV10 is typically 20 to 30% too narrow, by our tests."], "caution": "Some of these results are doubtful; see the notes after them.", "structure": {"cell": {"a": 7.793, "b": 15.658, "c": 6.931}, "sites": [["Cs", "8j", 0.2345, 0.3218, 0], ["Rb", "4a", 0, 0, 0.25], ["In", "4b", 0.5, 0, 0.25], ["P", "8j", 0.1808, 0.5909, 0]], "relaxed_in": "r²SCAN+rVV10", "starting_structure": "a calculated one from the Alexandria database"}, "values": {"host_band_gap_eV": 1.55, "stable_charges": [2, 1, 0], "transition_levels": [{"charges": "+2/+1", "above_valence_band_eV": 0.2, "below_conduction_band_eV": 1.35}, {"charges": "+1/0", "above_valence_band_eV": 1.27, "below_conduction_band_eV": 0.28}], "formation_energy_with_fermi_level_at_valence_band_top_eV": {"+3": -0.06, "+2": -0.25, "+1": -0.05, "0": 1.23, "-1": 3.15}, "formation_energy_with_fermi_level_in_mid_gap_eV": 0.73, "growth_for_these_energies": {"favours_the_defect": "most", "chemical_potentials_from_elements_at_0_K_eV": {"P": -1.24}, "in_equilibrium_with": ["solid Cs₂In₃ from the Materials Project", "solid Cs₆InP₃ (structure by analogy)", "solid Rb₆InP₃ (structure by analogy)"]}, "opposite_growth": {"chemical_potentials_from_elements_at_0_K_eV": {"P": -0.7}, "in_equilibrium_with": ["solid Cs₂P₃ from the Materials Project", "solid RbInP (structure by analogy)"], "adds_to_formation_energy_eV": 0.54}, "unpaired_electrons": {"+2": 1, "+1": 0, "0": 1}, "capture_of_a_carrier": {"charge_before": 0, "captures": "hole", "zero_phonon_line_eV": 1.27, "relaxation_energy_eV": 0.22, "mean_phonon_energy_meV": 18, "huang_rhys_factor": 12.3, "classical_barrier_to_nonradiative_capture_eV": 1.26, "emission_peak_if_radiative_eV": 1.05, "emission_width_at_300_K_eV": 0.26}}, "ground_state": {"method": "r²SCAN+rVV10", "program": "our DFT code", "energy_above_hull_meV_per_atom": 0, "magnetic_order": "none"}, "notes_on_the_results": {"notes": ["Aligned by the mean electrostatic potential, HSE06's valence-band top lies 0.30 eV below r²SCAN+rVV10's, and its conduction-band bottom 0.11 eV above r²SCAN+rVV10's, whose gap is 1.14 eV with the supercell's settings. Unless it is said below, a deep level stays put while those edges move, so its depth changes by that edge's shift.", "No negative state was found to be stable in the gap (though the crossing (0/−1) lies only 0.37 eV inside the conduction band).", "At a charge of +2, with one unpaired electron and 60% of the atoms' spin on one P, two In and two Rb, its 2 nearest In (at first 2.65 Å away) move about 0.2 Å outwards. At a charge of +1, its 2 nearest In (at first 2.65 Å away) move about 0.05 Å inwards. At a charge of 0, with one unpaired electron and 55% of the atoms' spin on two Rb and one Cs, its 2 nearest In (at first 2.65 Å away) move about 0.05 Å inwards.", "At a charge of 0 the defect can capture a hole from the valence-band top, which frees 1.27 eV. The atoms then move, by 4.2 amu^½ Å in mass-weighted distance, and give 0.22 eV to phonons, so the emission peaks at 1.05 eV. Of that relaxation, 0.11 eV is the correction for the cell's size, mostly for the ions' polarisation beyond it. The motion and its forces are only those within the cell. By the forces that set off that motion, the phonons' mean energy is 18 meV, and so the Huang–Rhys factor is 12. That makes the band 0.15 eV wide at half its height in the cold, and 0.26 eV at 300 K. The two states' parabolas cross 1.3 eV up, which is the classical barrier to capture without light. Any error in HSE06's gap passes into these energies. Stiff modes rule the phonons' mean energy, so the Huang–Rhys factor is a lower bound. In our tests in GaN, this method's emission peaks were 0.15 to 0.9 eV too low.", "That near the valence-band top, and at so high a charge, (+2/+1) may not lie in the gap at all, given the error of the correction for the cell's size.", "With the Fermi level less than 0.13 eV above the valence-band top its energy is below zero, so it would form until it had pushed the Fermi level back.", "At a charge of +3, where it isn't stable, the last carriers may be the band's own, which only so small a cell holds near the defect. The level (+2/+1) lies inside r²SCAN's own valence band, and would leave the gap if it moved with that edge to HSE06's."]}, "run_times": {"this_property": ["Our DFT code, r²SCAN single point, 2 runs (12 atoms): 11 s (24 k-points) and 16 s (96 k-points) on 4 vCPUs (Intel Xeon).", "Our DFT code, r²SCAN single point with band energies, 3 runs (12 atoms): from 14 s (48 k-points, bands at 4 k-points) to 22 s (24 k-points, bands at 30 k-points) on 4 vCPUs (Intel Xeon), summing to 52 s.", "Our DFT code, HSE06 single point with band energies (12 atoms, 32 k-points, bands at 2 k-points): 1.7 min on 16 vCPUs (AMD EPYC).", "Our DFT code, r²SCAN DFPT Γ-point phonons, permittivity and Born charges with their ground state (12 atoms, 48 k-points, further k-points of its own for the field's response): 43 s on 16 vCPUs (AMD EPYC).", "pydefect, finite-size charge corrections, 16 runs: 2 to 3 s each on 4 vCPUs, summing to 35 s.", "Its runs, timed or not, include those on the perfect crystal, and any on an element, but not those behind its hull of competing phases."]}}